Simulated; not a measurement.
{"formula": "SrTiF6", "space_group": "R-3", "property": "spin–orbit splittings at the band edges", "method": {"name": "r²SCAN with spin–orbit coupling", "program": "dft", "known_error": "In our tests on 11 semiconductors with no atom heavier than tellurium, r²SCAN's split-off energies were typically 5% under the measured ones (in Carrier and Wei, arXiv:cond-mat/0403409), while its gaps are usually too narrow, and its spin splittings have had only one test against measurement (Sakano et al., arXiv:1205.3005)."}, "notes": ["The bands, and so the gap, were made self-consistent with spin–orbit coupling, with no atom moved.", "The crystal has an inversion, which with time reversal keeps every level twofold, so no band's spins are split.", "Coordinates of k are in the reciprocal axes of the conventional cell.", "The remaining notes are on the crystal's structure and ground state.", "The gap of a halide in r²SCAN is typically 25 to 35% too narrow, by our tests."], "structure": {"cell": {"a": 5.594, "c": 15.029}, "sites": [["Sr", "3a", 0, 0, 0], ["Ti", "3b", 0, 0, 0.5], ["F", "18f", 0.0492, 0.4074, 0.2389]], "relaxed_in": "r²SCAN", "starting_structure": "a guess, made by putting other elements into another crystal's structure, and relaxing or resizing it with learned potentials"}, "values": {"r²SCAN_gap_without_the_coupling_eV": 5.56, "r²SCAN_gap_with_the_coupling_eV": 5.56, "valence_top_at": "zone-boundary point k = (0.5, 0, 0.5)", "conduction_bottom_at": "zone-boundary point k = (0, 0.5, 1)", "valence_spin_splitting_meV": 0, "valence_spin_splitting_coefficient_α_eV_Å": 0, "conduction_spin_splitting_meV": 0, "conduction_spin_splitting_coefficient_α_eV_Å": 0}, "ground_state": {"method": "r²SCAN", "program": "dft", "energy_above_hull_meV_per_atom": 13, "magnetic_order": "none"}, "notes_on_the_results": {"notes": ["Without the coupling, the valence edge at the zone-boundary point k = (0.5, 0, 0.5) has three levels within 73 meV. With it, the second pair of levels there lies 53 meV lower than the first, and the third 83 meV lower. The closest fit to one threefold level has a split-off energy of 31 meV. That doesn't count as a value, since unrelated levels can fit so small an energy by chance.", "Without the coupling, the conduction edge at the zone-boundary point k = (0, 0.5, 1) has three levels within 125 meV. With it, the second pair of levels there lies 92 meV higher than the first, and the third 134 meV higher. The closest fit to one threefold level has a split-off energy of 37 meV. That doesn't count as a value, since unrelated levels can fit so small an energy by chance.", "The remaining notes are on the crystal's structure and ground state.", "The crystal lies 13 meV per atom above another structure of this formula, one built by analogy with a form of BaTiF₆, in space group R-3m."]}, "run_times": {"this_property": ["r²SCAN+SOC single point with band energies (8 atoms, 4×4×4 k-mesh, with a search for the band edges over many further k-points): 6 s on 16 vCPUs (AMD EPYC)."]}}